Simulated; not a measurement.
{"formula": "Ca2Mn2C3", "space_group": "C2/m", "property": "Bader charges", "method": {"name": "r²SCAN, with Bader's analysis of the density", "program": "our DFT code", "known_error": "In our tests on over 100 crystals, our DFT code's and VASP's mean charges of an element differed by 0.01 e in the median, and by about 0.3 e at most, in perchlorates, where our DFT code's match a calculation with all the electrons."}, "notes": ["Sites are numbered by element in the order of the structure's list, and are given only where an element's atoms differ by 0.05 e or more.", "A Bader charge is not an oxidation state: in a salt it's usually smaller, and in an alloy it also counts how the atoms share the space.", "Our own script averages the atoms' charges, and gives any maximum of the density on a bond between two like atoms of a non-metal or metalloid to those atoms.", "Electrons between the atoms, as in an electride, count as an atom's unless the density has a maximum there.", "The remaining notes are on the crystal's structure and ground state.", "r²SCAN can give a metal moments that are too large, or that the real one lacks, and can choose the wrong order."], "structure": {"cell": {"a": 10.203, "b": 3.454, "c": 6.326, "beta": 124.11}, "sites": [["Ca", "4i", 0.4287, 0, 0.6643], ["Mn", "4i", 0.1991, 0, 0.0815], ["C", "2a", 0, 0, 0], ["C", "4i", 0.2057, 0, 0.7774]], "relaxed_in": "r²SCAN", "starting_structure": "a calculated one from the Alexandria database"}, "values": {"mean_charges_e": {"Ca": 1.39, "Mn": 0.85, "C": -1.49}, "charges_of_unlike_sites_e": {"C1": -1.43, "C2": -1.53}, "mean_basin_volumes_Å3": {"Ca": 12.8, "Mn": 10.3, "C": 15.4}}, "ground_state": {"method": "r²SCAN", "program": "our DFT code", "energy_above_hull_meV_per_atom": 109, "magnetic_order": "antiferromagnetic"}, "run_times": {"this_property": ["Our DFT code, r²SCAN single point with Bader charges (14 atoms, 540 k-points, spin-polarised): 64 s on 16 vCPUs (AMD EPYC)."]}}